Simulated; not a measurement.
{"formula": "FeRuTe4", "space_group": "P2/m", "property": "spin–orbit splittings at the band edges", "method": {"name": "r²SCAN with spin–orbit coupling", "program": "dft", "known_error": "In our tests on 11 semiconductors with no atom heavier than tellurium, r²SCAN's split-off energies were typically 5% under the measured ones (in Carrier and Wei, arXiv:cond-mat/0403409), while its gaps are usually too narrow, and its spin splittings have had only one test against measurement (Sakano et al., arXiv:1205.3005)."}, "notes": ["The bands, and so the gap, were made self-consistent with spin–orbit coupling, with no atom moved.", "The crystal has an inversion, which with time reversal keeps every level twofold, so no band's spins are split.", "Coordinates of k are in the reciprocal axes of the conventional cell."], "caution": "The crystal's structure or ground state is in some doubt; see the notes after the results.", "structure": {"cell": {"a": 5.299, "b": 3.96, "c": 6.347, "beta": 90.15}, "sites": [["Fe", "1a", 0, 0, 0], ["Ru", "1h", 0.5, 0.5, 0.5], ["Te", "2m", 0.2161, 0, 0.3603], ["Te", "2n", 0.2732, 0.5, 0.8695]], "relaxed_in": "r²SCAN", "starting_structure": "a calculated one from the Open Quantum Materials Database"}, "values": {"r²SCAN_gap_without_the_coupling_eV": 0.43, "r²SCAN_gap_with_the_coupling_eV": 0.39, "valence_top_at": "near k = (0.34, 0, −0.03)", "conduction_bottom_at": "zone-boundary point k = (0, 0.5, 0.5)", "valence_spin_splitting_meV": 0, "valence_spin_splitting_coefficient_α_eV_Å": 0, "conduction_spin_splitting_meV": 0, "conduction_spin_splitting_coefficient_α_eV_Å": 0}, "ground_state": {"method": "r²SCAN", "program": "dft", "energy_above_hull_meV_per_atom": 20, "magnetic_order": "none"}, "notes_on_the_results": {"notes": ["Without the coupling, neither edge is a threefold level that lies clear of the other bands, so no split-off energy is given.", "The remaining notes are on the crystal's structure and ground state.", "In r²SCAN, a gap as narrow as this crystal's is often half the real one, or less."]}, "run_times": {"this_property": ["r²SCAN+SOC single point with band energies (6 atoms, 120 k-points, with a search for the band edges over many further k-points): 10 s on 16 vCPUs (AMD EPYC)."]}}